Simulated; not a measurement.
{"property": "adsorption energy", "adsorbate": "F", "adsorbate_name": "fluorine atom", "adsorbate_formula": "F", "surface": "bare Ru(10-10)", "series": ["Adsorption of single atoms on bare Ru(10-10), changing the element"], "definition": "The energy of the slab with one adsorbate, less those of the relaxed clean slab and the free adsorbate, so that a negative one means binding. It has no zero-point, thermal or spin–orbit term.", "method": "Plane-wave PAW DFT, with a dipole correction and Gaussian smearing of 0.2 eV, extrapolated to none. r²SCAN+rVV10 relaxed the slabs at a cutoff of 570 eV with a Γ-centred 3×3 mesh. rev-vdW-DF2, vdW-DF2 and RPBE each relaxed the lowest structure and its references again, with no search of its own (so a looser form may be lower in it) and with the slab scaled to its own lattice, at 510 eV (570 for vdW-DF2). The free adsorbate is in a box, at Γ with 0.01 eV of smearing. The DFT code's cutoffs are the middle of a smooth edge, and its single points have its search for lower electronic states. The slab's runs have no spin, though r²SCAN+rVV10 would lower the clean one's free energy at this smearing by 0.22 eV by making it magnetic, which is probably an artefact.", "slab": "The slab was cut from the bulk crystal, with 8 atomic layers. The lowest 4 are held at the bulk's places. Its cell has 64 Ru, and one adsorbate on one side, which is 1.09 per nm².", "search": "The learned potential PET-MAD with D3 and another learned potential proposed poses from 128 starts and 8 further moves. DFT took a few steps in 6 trials, and went on to relax 3. The search didn't look for reactions with the surface or for sites beneath it, which may lie lower. Starts were put in contact, so a barrier may lie between the gas and a structure here.", "known_errors": "Against 21 measured energies of atoms, CH₃, CO and NO on late transition metals, most at a higher coverage than ours, r²SCAN+rVV10 failed our check. It missed them by 0.55 eV on average (23% of their mean), always binding too strongly, and changes between like cases by 0.14 eV (38%). The other methods' errors in the energies were 20% in rev-vdW-DF2, 8% in vdW-DF2 and 8% in RPBE. For CO and NO alone r²SCAN+rVV10's error was 51%, and it put CO on another site on 4 of 5 metals where it is measured on top. None of those adsorbates had F. Against the RPA on its own structures, on Cu, Ru, Mo and TiN, r²SCAN+rVV10 bound molecules more strongly by 0.42 eV on average (44%, in 38 cases), and atoms and radicals by 0.45 eV (12%, in 17). rev-vdW-DF2 did so by 21% and 13%. In 70 random cases, two searches that were at least as thorough as this one differed by over 0.05 eV in five (by up to 1.2 eV, or about 50%), and in a sixth only one of them found a minimum with the molecule whole. So a lower structure is missed in a few per cent or more. In 25 cases, 1.3 to 2 times the area moved the energy by 0.02 eV on average (1%), and 0.19 at most. On ten metallic faces two more held layers moved CO's and O's energies by 0.06 eV on average (2%), and by 0.13 at most.", "adsorption_energy_eV": {"r²SCAN+rVV10": -4.45, "rev-vdW-DF2": -4.54, "vdW-DF2": -4.25, "RPBE": -4.06}, "the_same_from_half_of_F2_eV": {"r²SCAN+rVV10": -3.59, "rev-vdW-DF2": -3.36, "vdW-DF2": -3.34, "RPBE": -3.07}, "in_r²SCAN+rVV10": {"geometry": {"about": "A bond here is a distance within 0.4 Å of the sum of two covalent radii, or 0.3 Å with H.", "binding": "It is bonded to 2 Ru of the surface.", "bonds_to_the_surface": {"adsorbate F to surface Ru": {"ang": [2.11, 2.11], "bond_index_ICOBI": [0.25, 0.25]}}, "height_of_its_lowest_F_over_the_outermost_Ru_ang": 1.69, "largest_move_in_the_slab_but_for_H_ang": {"Ru": 0.07}, "shortest_distance_to_its_periodic_images_ang": 10.07}, "parts_of_the_energy_eV": {"straining_the_slab": 0.07, "joining_the_two_in_those_shapes": -4.52}, "rVV10's_term_within_the_whole_eV": -0.08, "bader_charges_e": {"net_on_the_adsorbate's_atoms": -0.65, "at_its_closest_bonds_before_and_after": {"surface Ru": [-0.06, 0.2]}}, "work_function_clean_and_covered_eV": [4.83, 5.15], "d_band_centre_of_the_clean_site_from_the_fermi_level_eV": {"Ru": -1.62}, "moments_muB": {"free_adsorbate": 1.0, "clean_slab": 0.0, "slab_with_the_adsorbate": 0.0, "of_which_on_the_adsorbate_by_hirshfeld": 0.0}, "vibrations": {"about": "Harmonic and unscaled. The slab is fixed but for atoms bonded to the adsorbate (unless 6.5 or more times as heavy as their partner), so some modes are partly the slab's. The zero-point change is with all of it fixed. The adsorbed list has only modes with over 12% of their kinetic energy on the adsorbate. Modes against the surface are rough, and those under 100 cm⁻¹ aren't listed.", "adsorbed_per_cm": [430], "change_of_zero_point_energy_on_adsorption_eV": 0.04}, "other_relaxed_structures": [{"binding": "It is bonded to 1 Ru of the surface.", "closest_bonds": ["adsorbate F to surface Ru, 1.89 Å"], "energy_from_the_same_zero_eV": -4.33}], "structure": {"about": "In Å, from the slab's nearest atom, with z along the outward normal.", "cell_ang": [[10.788, 0.0, 0.0], [-5.394, 8.504, 0.0], [0.0, 0.0, 25.0]], "adsorbate": ["F -1.31 0.00 1.65"], "nearest_atoms_of_the_slab": ["Ru 0.00 0.00 0.00", "Ru -2.63 0.00 0.00", "Ru -1.31 -2.15 -0.75", "Ru -1.31 2.15 -0.75", "Ru -1.31 0.00 -2.27", "Ru 1.38 -2.11 -0.73", "Ru 1.38 2.10 -0.73", "Ru -4.00 -2.11 -0.73", "Ru -4.00 2.10 -0.73", "Ru 2.75 0.00 -0.04"]}}, "as_the_other_functionals_relaxed_it": {"rev-vdW-DF2": {"lattice_longer_by_percent": 0.5, "bond_from_its_F_to_Ru_ang": 2.12}, "vdW-DF2": {"lattice_longer_by_percent": 3.6, "bond_from_its_F_to_Ru_ang": 2.18}, "RPBE": {"lattice_longer_by_percent": 1.4, "bond_from_its_F_to_Ru_ang": 2.16}}, "orbital_levels_from_the_vacuum_eV": {"about": "An empty level within 1.2 eV of the vacuum is left out.", "r²SCAN+rVV10": {"free_adsorbate": {"highest_filled": -10.74, "lowest_empty": -8.07}}}, "runs_below": "They are those on the slab with its adsorbate, and any that ran out of memory. The references' had like inputs, and are left out with their warnings. The first steps were stopped after six on purpose, which the DFT code can call a failure.", "run_times": ["relaxations with a learned potential, and not DFT (65 atoms): 5 s on one shared H100.", "search for poses with the learned potential PET-MAD-S 1.6.0 and D3 (65 atoms): 474 s on 16 vCPUs (AMD EPYC).", "r²SCAN+rVV10 first steps from several poses in the DFT code, 2 runs (65 atoms): 701 to 920 s each on 8 vCPUs (AMD EPYC).", "r²SCAN+rVV10 relaxation (65 atoms): 404 s on 8 vCPUs (AMD EPYC).", "r²SCAN+rVV10 forces at displaced structures, for vibrations, in the DFT code (65 atoms): 1,531 s on 8 vCPUs (AMD EPYC).", "r²SCAN+rVV10 single point, 2 runs (65 atoms): 459 to 696 s each on 8 vCPUs (AMD EPYC, Intel Xeon).", "rev-vdW-DF2 relaxation (65 atoms): 178 s on 8 vCPUs (AMD EPYC).", "rev-vdW-DF2 single point (65 atoms): 97 s on 8 vCPUs (AMD EPYC).", "vdW-DF2 relaxation (65 atoms): 209 s on 8 vCPUs (AMD EPYC).", "vdW-DF2 single point (65 atoms): 123 s on 8 vCPUs (AMD EPYC).", "RPBE relaxation (65 atoms): 156 s on 8 vCPUs (AMD EPYC).", "RPBE single point (65 atoms): 91 s on 8 vCPUs (AMD EPYC)."]}